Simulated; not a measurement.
{"formula": "ZrO2", "space_group": "Pca2_1", "property": "a dopant's or impurity's charge states, levels and formation energy", "of": {"defect": "Mo on Zr's site"}, "series": ["Guests on Zr's site in ZrO2 (Pca2_1)", "Mo on Zr's site in different crystals"], "results": {"r²SCAN": {"method": {"name": "r²SCAN supercell at one k-point, searched from several starting structures in PBEsol, corrected for its size, and set against HSE06's band edges, with the energies of the states that are stable or nearly so from a larger supercell of 192 atoms", "program": "VASP 6.6.1 for the supercells and the alignment of the band edges, and our DFT code for the host's permittivities, gap in HSE06 and competing phases, with our own scripts for the search, the relaxations and the size correction", "known_error": "As it's run here, against 33 measured levels of 4d and 5d metals on a site (21 in Si or Ge), this method was 0.18 eV off on average, or 14% of the gap (35% at worst), and mostly too high, where guessing mid-gap is 26% off. Any that it didn't find in the gap (5) count as at its edge. That passed our mark. The tests of the method as it's run here weren't blind: the calculation, and our rules for which values count, were refined after results on those cases had been seen, though nothing was fitted to them. Formation energies were checked only for 8 interstitial 3d metals in Si, and were 0.43 eV (16%) from measured ones on average, and mostly too low.", "formation_energies": "They are VASP's, all lowered by 0.06 eV, which is our DFT code's difference from it on single points at a charge of 0, each with its own elements. That is because VASP's PAW files here are lighter."}, "values": {"host_band_gap_in_HSE06_eV": 5.5, "stable_charges": [2, 1, 0, -1, -2, -3, -4], "transition_levels": [{"charges": "+2/+1", "above_valence_band_eV": 2.48, "below_conduction_band_eV": 3.01}, {"charges": "+1/0", "above_valence_band_eV": 2.73, "below_conduction_band_eV": 2.77}, {"charges": "0/-1", "above_valence_band_eV": 3.95, "below_conduction_band_eV": 1.55}, {"charges": "-1/-2", "above_valence_band_eV": 4.94, "below_conduction_band_eV": 0.55}, {"charges": "-2/-3", "above_valence_band_eV": 5.02, "below_conduction_band_eV": 0.48}, {"charges": "-3/-4", "above_valence_band_eV": 5.21, "below_conduction_band_eV": 0.29}], "formation_energy_with_fermi_level_at_valence_band_top_eV": {"+2": -4.4, "+1": -1.92, "0": 0.82, "-1": 4.76, "-2": 9.71, "-3": 14.73, "-4": 19.94}, "formation_energy_with_fermi_level_in_mid_gap_eV": 0.82, "growth_for_these_energies": {"favours_the_defect": "most", "chemical_potentials_from_elements_at_0_K_eV": {"Mo": 0.0, "Zr": -4.85}, "in_equilibrium_with": ["solid MoO₂ from the Materials Project"]}, "unpaired_electrons": {"+2": 0, "+1": 1, "0": 2, "-1": 3, "-2": 2, "-3": 1, "-4": 0}, "capture_of_a_carrier": {"charge_before": 1, "captures": "electron", "zero_phonon_line_eV": 2.76, "relaxation_energy_eV": 0.87, "mean_phonon_energy_meV": 76, "huang_rhys_factor": 11.5, "classical_barrier_to_nonradiative_capture_eV": 1.02, "emission_peak_if_radiative_eV": 1.89, "emission_width_at_300_K_eV": 0.64}}, "bader_charges": {"method": "Bader's partition of r²SCAN's density in our DFT code, on VASP's structures and spins, in units of e. They are usually much smaller than formal charges.", "by_the_cell's_charge": {"+2": {"guest": 2.87, "atom_that_it_replaces": 2.69, "nearest_neighbours": [{"element": "O", "count": 5, "mean_charge": -1.18, "in_the_perfect_crystal": -1.35}]}, "+1": {"guest": 2.62, "atom_that_it_replaces": 2.69, "nearest_neighbours": [{"element": "O", "count": 7, "mean_charge": -1.26, "in_the_perfect_crystal": -1.35}]}, "0": {"guest": 2.33, "atom_that_it_replaces": 2.69, "nearest_neighbours": [{"element": "O", "count": 7, "mean_charge": -1.3, "in_the_perfect_crystal": -1.35}]}, "−1": {"guest": 1.96, "atom_that_it_replaces": 2.69, "nearest_neighbours": [{"element": "O", "count": 6, "mean_charge": -1.32, "in_the_perfect_crystal": -1.35}]}, "−2": {"guest": 1.64, "atom_that_it_replaces": 2.69, "nearest_neighbours": [{"element": "O", "count": 6, "mean_charge": -1.32, "in_the_perfect_crystal": -1.35}]}, "−3": {"guest": 1.27, "atom_that_it_replaces": 2.69, "nearest_neighbours": [{"element": "O", "count": 6, "mean_charge": -1.32, "in_the_perfect_crystal": -1.35}]}, "−4": {"guest": 0.98, "atom_that_it_replaces": 2.69, "nearest_neighbours": [{"element": "O", "count": 6, "mean_charge": -1.32, "in_the_perfect_crystal": -1.35}]}}}, "second_code": {"method": "Our DFT code repeated the stable states in r²SCAN as single points on VASP's structures and spins, with its own PAW files and its own energies of the elements. It then searched each for a lower electronic state, with the spin free and the atoms held. The structures, the band edges, any change in a larger supercell and any hydrogen-like estimate are taken from the first calculation, so those aren't checked.", "levels_above_valence_band": {"(+2/+1)": {"VASP_eV": 2.48, "dft_eV": 2.49, "difference_as_percent_of_the_gap": 0.0}, "(+1/0)": {"VASP_eV": 2.73, "dft_eV": 2.74, "difference_as_percent_of_the_gap": 0.1}, "(0/−1)": {"VASP_eV": 3.95, "dft_eV": 3.92, "difference_as_percent_of_the_gap": -0.4}, "(−1/−2)": {"VASP_eV": 4.94, "dft_eV": 4.94, "difference_as_percent_of_the_gap": -0.1}, "(−2/−3)": {"VASP_eV": 5.02, "dft_eV": 5.04, "difference_as_percent_of_the_gap": 0.2}, "(−3/−4)": {"VASP_eV": 5.21, "dft_eV": 5.21, "difference_as_percent_of_the_gap": -0.1}}, "formation_energy_from_the_elements_in_mid_gap": {"VASP_eV": 5.74, "dft_eV": 5.67, "difference_as_percent": -1.1}, "search_by_charge": {"+2": "It found no state more than 0.05 eV lower.", "+1": "It found no state more than 0.05 eV lower.", "0": "It found no state more than 0.05 eV lower.", "−1": "It found no state more than 0.05 eV lower.", "−2": "It found no state more than 0.05 eV lower.", "−3": "It found no state more than 0.05 eV lower.", "−4": "It found no state more than 0.05 eV lower."}}, "g0w0": {"method": "Our DFT code ran G₀W₀ from r²SCAN, without spin–orbit coupling, on the host's own cell, with a k-mesh of 3×3×3, and on the defect's closed shells, with the supercell's 96 sites and one k-point. A closed shell's quasiparticle gives the level with the atoms held, and our own code corrects that for the cell's size, taking its charge as a point. VASP's energy of the relaxation that follows is added where an electron leaves, and subtracted where one arrives. A level that takes several electrons at once is the mean of its steps. These levels weren't converged in the cell's size or checked against measurements, and a d or f level can depend strongly on the functional from which G₀W₀ starts.", "host's_gap_eV": 5.74, "levels": {"(+2/+1)": {"r²SCAN's_level_as_percent_of_HSE06's_gap": 45, "G₀W₀'s_level_above_its_valence_band_eV": 2.33, "as_percent_of_its_gap": 41, "steps": [{"from_charge": 2, "to_charge": 1, "G₀W₀'s_level_with_the_atoms_held_eV": 3.16, "r²SCAN's_relaxation_energy_eV": 0.8, "change_in_a_larger_supercell_eV": -0.03}]}, "(−3/−4)": {"r²SCAN's_level_as_percent_of_HSE06's_gap": 95, "G₀W₀'s_level_above_its_valence_band_eV": 5.25, "as_percent_of_its_gap": 91, "steps": [{"from_charge": -4, "to_charge": -3, "G₀W₀'s_level_with_the_atoms_held_eV": 4.43, "r²SCAN's_relaxation_energy_eV": 0.8, "change_in_a_larger_supercell_eV": 0.02}]}}}}, "HSE06": {"method": {"name": "HSE06 supercell at one k-point, with the atoms relaxed from where r²SCAN left them after a search in PBEsol, and also from where the other hybrid did, and corrected for its size, with r²SCAN's changes of energy in a larger supercell of 192 atoms", "program": "Our DFT code, after the semilocal runs in VASP 6.6.1, with our own scripts for the search, the relaxations and the size correction", "known_error": "As it's run here, against 33 measured levels of 4d and 5d metals on a site (21 in Si or Ge), this method was 0.12 eV off on average, or 10% of the gap (32% at worst), and mostly too high, where guessing mid-gap is 26% off. Any that it didn't find in the gap (6) count as at its edge. That passed our mark. The tests of the method as it's run here weren't blind: the calculation, and our rules for which values count, were refined after results on those cases had been seen, though nothing was fitted to them."}, "values": {"host_band_gap_eV": 5.53, "stable_charges": [2, 1, 0, -1, -2, -3, -4], "transition_levels": [{"charges": "+2/+1", "above_valence_band_eV": 2.35, "below_conduction_band_eV": 3.18}, {"charges": "+1/0", "above_valence_band_eV": 2.59, "below_conduction_band_eV": 2.94}, {"charges": "0/-1", "above_valence_band_eV": 3.82, "below_conduction_band_eV": 1.71}, {"charges": "-1/-2", "above_valence_band_eV": 5.08, "below_conduction_band_eV": 0.45}, {"charges": "-2/-3", "above_valence_band_eV": 5.21, "below_conduction_band_eV": 0.32}, {"charges": "-3/-4", "above_valence_band_eV": 5.29, "below_conduction_band_eV": 0.24}], "capture_of_a_carrier": {"charge_before": 1, "captures": "electron", "zero_phonon_line_eV": 2.94, "relaxation_energy_eV": 1.01, "mean_phonon_energy_meV": 78, "huang_rhys_factor": 12.9, "classical_barrier_to_nonradiative_capture_eV": 0.91, "emission_peak_if_radiative_eV": 1.92, "emission_width_at_300_K_eV": 0.7}}}, "DD-RSH-CAM": {"method": {"name": "DD-RSH-CAM supercell at one k-point, with the atoms relaxed from where r²SCAN left them after a search in PBEsol, and also from where the other hybrid did, and corrected for its size, with r²SCAN's changes of energy in a larger supercell of 192 atoms", "program": "Our DFT code, after the semilocal runs in VASP 6.6.1, with our own scripts for the search, the relaxations and the size correction", "known_error": "As it's run here, against 31 measured levels of 4d and 5d metals on a site (21 in Si or Ge), this method was 0.17 eV off on average, or 13% of the gap (32% at worst), and mostly too high, where guessing mid-gap is 25% off. Any that it didn't find in the gap (6) count as at its edge. That passed our mark. It gave no value for 2 more. The tests of the method as it's run here weren't blind: the calculation, and our rules for which values count, were refined after results on those cases had been seen, though nothing was fitted to them."}, "values": {"host_band_gap_eV": 6.48, "stable_charges": [2, 1, 0, -1, -2, -4], "further_charges_may_be_stable": true, "transition_levels": [{"charges": "+2/+1", "above_valence_band_eV": 2.9, "below_conduction_band_eV": 3.58}, {"charges": "+1/0", "above_valence_band_eV": 2.98, "below_conduction_band_eV": 3.5}, {"charges": "0/-1", "above_valence_band_eV": 4.22, "below_conduction_band_eV": 2.26}, {"charges": "-1/-2", "above_valence_band_eV": 5.85, "below_conduction_band_eV": 0.62}, {"charges": "-2/-4", "above_valence_band_eV": 5.96, "below_conduction_band_eV": 0.52}], "capture_of_a_carrier": {"charge_before": 1, "captures": "electron", "zero_phonon_line_eV": 3.5, "relaxation_energy_eV": 1.06, "mean_phonon_energy_meV": 79, "huang_rhys_factor": 13.4, "classical_barrier_to_nonradiative_capture_eV": 1.41, "emission_peak_if_radiative_eV": 2.44, "emission_width_at_300_K_eV": 0.71}}}}, "agreement": "The functionals r²SCAN, HSE06 and DD-RSH-CAM agree that this defect can turn positive (a donor level) or negative (an acceptor level), but not on its charges: in r²SCAN and HSE06 it is stable at a charge of +2, +1, 0, −1, −2, −3 and −4; in DD-RSH-CAM at +2, +1, 0, −1, −2 and −4. A level counts here however deep it is, and needn't dope the crystal. Further charges may be stable in DD-RSH-CAM. Of the levels that can be compared, (0/−1) differs most: r²SCAN, HSE06 and DD-RSH-CAM put it 72%, 69% and 65% of the way up their gaps, and differ by 7% of the gap. These results aren't independent: the hybrids start from r²SCAN's structures and spins, or from each other's, and try no other charge, and r²SCAN takes HSE06's band edges.", "formation_energy_from_the_elements_in_mid_gap": {"about": "The guest comes from its element at 0 K, and any atom that it replaces returns to its own, so no compound limits their chemical potentials. The Fermi level is in the middle of HSE06's gap, and each method has its own lowest charge there. The elements have r²SCAN's structures and magnetic orders in each method, but for weak moments and moves worth under 0.05 eV, and any change that r²SCAN found in a larger supercell is added in each. Unless it's noted otherwise, the r²SCAN and rev-vdW-DF2 values are VASP's, shifted by our DFT code's difference from it on single points in r²SCAN. The HSE06 value comes from the same code and supercells as its levels, with no dispersion forces. The rev-vdW-DF2 value comes from single points in VASP on r²SCAN's structures and spins, at each charge within 0.5 eV of the lowest in r²SCAN. HSE06's and rev-vdW-DF2's formation energies haven't been checked against measurements. The charge in mid-gap is 0 in r²SCAN, 0 in HSE06, +1 in rev-vdW-DF2. HSE06's value rests on elemental Mo and Zr, and a hybrid is poorly suited to a metal with partly filled d bands.", "r²SCAN": {"program": "VASP, shifted towards our DFT code", "charge": 0, "energy_eV": 5.67}, "HSE06": {"program": "our DFT code", "charge": 0, "energy_eV": 5.64, "by_charge_with_fermi_level_at_valence_band_top_eV": {"+2": 0.7, "+1": 3.05, "0": 5.64, "−1": 9.46, "−2": 14.54, "−3": 19.75, "−4": 25.04}}, "rev-vdW-DF2": {"program": "VASP, shifted towards our DFT code", "charge": 1, "energy_eV": 5.59}, "agreement": {"on_the_sign": "they agree", "spread_eV": 0.08, "spread_as_percent_of_the_mean_size": 1}}, "explaining_quantities": {"about": "These are for the first supercell, and the charges that came out stable, except those whose energy is only an estimate. Each functional relaxes from the last one's structure, and stops once it's predicted to gain under 8 meV more (16 in r²SCAN, after its first step), so distances may be a few hundredths of an Å off its own minimum, or still the last one's. One k-point can split bonds that should be equal, by as much as 6% for a soft centre in a narrow gap, and so a splitting of that size doesn't show a real distortion. A guest's move off its site may be false too. Orbitals are Kohn–Sham ones at the supercell's one k-point, which misses the band edges, and count from that functional's own valence-band top with no correction for the cell's charge, so they aren't transition levels. The nearest atoms needn't all be bonded.", "host_band_edges_on_r²SCAN's_structure_with_the_mean_potentials_aligned": {"r²SCAN": {"valence_band_top_eV": 0.0, "conduction_band_bottom_eV": 4.39}, "HSE06": {"valence_band_top_eV": -0.73, "conduction_band_bottom_eV": 4.77}}, "host_static_permittivity_in_r²SCAN_principal_values": [21.9, 27.6, 28.1], "r²SCAN": {"moments_and_shares": "within VASP's atomic spheres", "nearest_atoms_of_the_replaced_atom_Å": {"O": [2.04, 2.13, 2.14, 2.16, 2.16, 2.26, 2.26]}, "by_charge": {"+2": {"no_atom_moved_in_this_functional": true, "nearest_atoms_Å": {"O": [1.79, 1.95, 1.96, 1.99, 2.04, 2.21, 2.22]}, "guest_off_its_site_Å": 0.03, "largest_move_of_a_host_atom_Å": 0.28, "the_cell's_moment_μB": 0, "highest_filled_orbital": {"eV": -0.11, "percent_on_the_guest": 0}, "lowest_empty_orbital": {"eV": 2.21, "percent_on_the_guest": 72}}, "+1": {"no_atom_moved_in_this_functional": true, "nearest_atoms_Å": {"O": [1.91, 1.98, 2.01, 2.04, 2.06, 2.22, 2.23]}, "guest_off_its_site_Å": 0.04, "largest_move_of_a_host_atom_Å": 0.17, "the_cell's_moment_μB": 1, "moment_on_the_guest_μB": 0.85, "highest_filled_orbital": {"eV": 1.76, "percent_on_the_guest": 71}, "lowest_empty_orbital": {"eV": 2.35, "percent_on_the_guest": 73}}, "0": {"no_atom_moved_in_this_functional": true, "nearest_atoms_Å": {"O": [2.02, 2.03, 2.08, 2.09, 2.12, 2.19, 2.27]}, "guest_off_its_site_Å": 0.06, "largest_move_of_a_host_atom_Å": 0.11, "the_cell's_moment_μB": 2, "moment_on_the_guest_μB": 1.68, "highest_filled_orbital": {"eV": 1.96, "percent_on_the_guest": 75}, "lowest_empty_orbital": {"eV": 3.79, "percent_on_the_guest": 66}}, "-1": {"nearest_atoms_Å": {"O": [2.07, 2.1, 2.11, 2.15, 2.16, 2.27, 2.73]}, "guest_off_its_site_Å": 0.26, "largest_move_of_a_host_atom_Å": 0.21, "the_cell's_moment_μB": 3, "moment_on_the_guest_μB": 2.48, "highest_filled_orbital": {"eV": 2.67, "percent_on_the_guest": 76}, "lowest_empty_orbital": {"eV": 4.38, "percent_on_the_guest": 13}}, "-2": {"nearest_atoms_Å": {"O": [2.08, 2.12, 2.13, 2.2, 2.22, 2.25], "Zr": [2.92]}, "guest_off_its_site_Å": 0.47, "largest_move_of_a_host_atom_Å": 0.34, "the_cell's_moment_μB": 2, "moment_on_the_guest_μB": 1.86, "highest_filled_orbital": {"eV": 3.35, "percent_on_the_guest": 54}, "lowest_empty_orbital": {"eV": 4.42, "percent_on_the_guest": 7}}, "-3": {"nearest_atoms_Å": {"O": [2.07, 2.12, 2.15, 2.18, 2.36, 2.41], "Zr": [2.88]}, "guest_off_its_site_Å": 0.65, "largest_move_of_a_host_atom_Å": 0.58, "the_cell's_moment_μB": 1, "moment_on_the_guest_μB": 1.03, "highest_filled_orbital": {"eV": 3.22, "percent_on_the_guest": 59}, "lowest_empty_orbital": {"eV": 4.35, "percent_on_the_guest": 38}}, "-4": {"nearest_atoms_Å": {"O": [2.1, 2.12, 2.18, 2.3, 2.32, 2.5], "Zr": [2.76]}, "guest_off_its_site_Å": 0.72, "largest_move_of_a_host_atom_Å": 0.61, "the_cell's_moment_μB": 0, "highest_filled_orbital": {"eV": 3.49, "percent_on_the_guest": 68}, "lowest_empty_orbital": {"eV": 4.47, "percent_on_the_guest": 2}}}}, "HSE06": {"moments_and_shares": "Hirshfeld's and Voronoi's, in our DFT code", "nearest_atoms_of_the_replaced_atom_Å": {"O": [2.04, 2.13, 2.13, 2.15, 2.16, 2.26, 2.29]}, "by_charge": {"+2": {"nearest_atoms_Å": {"O": [1.76, 1.87, 1.88, 1.89, 2.06, 2.22, 2.69]}, "guest_off_its_site_Å": 0.15, "largest_move_of_a_host_atom_Å": 0.37, "the_cell's_moment_μB": 0, "highest_filled_orbital": {"eV": -0.09, "percent_on_the_guest": 0}, "lowest_empty_orbital": {"eV": 3.54, "percent_on_the_guest": 57}}, "+1": {"nearest_atoms_Å": {"O": [1.9, 1.96, 1.98, 2.04, 2.06, 2.23, 2.24]}, "guest_off_its_site_Å": 0.04, "largest_move_of_a_host_atom_Å": 0.18, "the_cell's_moment_μB": 1, "moment_on_the_guest_μB": 0.8, "highest_filled_orbital": {"eV": 1.6, "percent_on_the_guest": 56}, "lowest_empty_orbital": {"eV": 3.63, "percent_on_the_guest": 60}}, "0": {"nearest_atoms_Å": {"O": [2.03, 2.03, 2.07, 2.1, 2.13, 2.18, 2.3]}, "guest_off_its_site_Å": 0.06, "largest_move_of_a_host_atom_Å": 0.1, "the_cell's_moment_μB": 2, "moment_on_the_guest_μB": 1.62, "highest_filled_orbital": {"eV": 1.74, "percent_on_the_guest": 61}, "lowest_empty_orbital": {"eV": 4.95, "percent_on_the_guest": 53}}, "-1": {"nearest_atoms_Å": {"O": [2.06, 2.09, 2.12, 2.13, 2.16, 2.26, 2.78]}, "guest_off_its_site_Å": 0.28, "largest_move_of_a_host_atom_Å": 0.23, "the_cell's_moment_μB": 3, "moment_on_the_guest_μB": 2.41, "highest_filled_orbital": {"eV": 2.68, "percent_on_the_guest": 65}, "lowest_empty_orbital": {"eV": 5.53, "percent_on_the_guest": 7}}, "-2": {"nearest_atoms_Å": {"O": [2.08, 2.12, 2.12, 2.22, 2.22, 2.25], "Zr": [2.91]}, "guest_off_its_site_Å": 0.46, "largest_move_of_a_host_atom_Å": 0.34, "the_cell's_moment_μB": 2, "moment_on_the_guest_μB": 1.81, "highest_filled_orbital": {"eV": 3.83, "percent_on_the_guest": 43}, "lowest_empty_orbital": {"eV": 5.57, "percent_on_the_guest": 3}}, "-3": {"nearest_atoms_Å": {"O": [2.06, 2.12, 2.14, 2.2, 2.36, 2.42], "Zr": [2.87]}, "guest_off_its_site_Å": 0.64, "largest_move_of_a_host_atom_Å": 0.58, "the_cell's_moment_μB": 1, "moment_on_the_guest_μB": 0.99, "highest_filled_orbital": {"eV": 3.69, "percent_on_the_guest": 50}, "lowest_empty_orbital": {"eV": 5.56, "percent_on_the_guest": 12}}, "-4": {"nearest_atoms_Å": {"O": [2.1, 2.11, 2.16, 2.32, 2.33, 2.55], "Zr": [2.72]}, "guest_off_its_site_Å": 0.75, "largest_move_of_a_host_atom_Å": 0.59, "the_cell's_moment_μB": 0, "highest_filled_orbital": {"eV": 3.8, "percent_on_the_guest": 56}, "lowest_empty_orbital": {"eV": 5.61, "percent_on_the_guest": 1}}}}, "DD-RSH-CAM": {"moments_and_shares": "Hirshfeld's and Voronoi's, in our DFT code", "nearest_atoms_of_the_replaced_atom_Å": {"O": [2.04, 2.12, 2.12, 2.13, 2.17, 2.26, 2.32]}, "by_charge": {"+2": {"nearest_atoms_Å": {"O": [1.74, 1.84, 1.86, 1.87, 2.07, 2.22, 2.73]}, "guest_off_its_site_Å": 0.14, "largest_move_of_a_host_atom_Å": 0.38, "the_cell's_moment_μB": 0, "highest_filled_orbital": {"eV": -0.08, "percent_on_the_guest": 0}, "lowest_empty_orbital": {"eV": 4.57, "percent_on_the_guest": 56}}, "+1": {"nearest_atoms_Å": {"O": [1.88, 1.92, 1.95, 2.04, 2.06, 2.27, 2.33]}, "guest_off_its_site_Å": 0.04, "largest_move_of_a_host_atom_Å": 0.18, "the_cell's_moment_μB": 1, "moment_on_the_guest_μB": 0.82, "highest_filled_orbital": {"eV": 1.42, "percent_on_the_guest": 55}, "lowest_empty_orbital": {"eV": 4.51, "percent_on_the_guest": 60}}, "0": {"nearest_atoms_Å": {"O": [2.02, 2.02, 2.05, 2.09, 2.14, 2.19, 2.34]}, "guest_off_its_site_Å": 0.05, "largest_move_of_a_host_atom_Å": 0.1, "the_cell's_moment_μB": 2, "moment_on_the_guest_μB": 1.65, "highest_filled_orbital": {"eV": 1.56, "percent_on_the_guest": 59}, "lowest_empty_orbital": {"eV": 5.89, "percent_on_the_guest": 54}}, "-1": {"nearest_atoms_Å": {"O": [2.06, 2.09, 2.13, 2.13, 2.16, 2.24, 2.83]}, "guest_off_its_site_Å": 0.26, "largest_move_of_a_host_atom_Å": 0.25, "the_cell's_moment_μB": 3, "moment_on_the_guest_μB": 2.46, "highest_filled_orbital": {"eV": 2.58, "percent_on_the_guest": 66}, "lowest_empty_orbital": {"eV": 6.51, "percent_on_the_guest": 4}}, "-2": {"nearest_atoms_Å": {"O": [2.08, 2.13, 2.13, 2.2, 2.22, 2.25], "Zr": [2.94]}, "guest_off_its_site_Å": 0.44, "largest_move_of_a_host_atom_Å": 0.33, "the_cell's_moment_μB": 2, "moment_on_the_guest_μB": 1.94, "highest_filled_orbital": {"eV": 4.32, "percent_on_the_guest": 39}, "lowest_empty_orbital": {"eV": 6.53, "percent_on_the_guest": 2}}, "-4": {"nearest_atoms_Å": {"O": [2.1, 2.11, 2.15, 2.31, 2.35, 2.6], "Zr": [2.72]}, "guest_off_its_site_Å": 0.75, "largest_move_of_a_host_atom_Å": 0.57, "the_cell's_moment_μB": 0, "highest_filled_orbital": {"eV": 3.96, "percent_on_the_guest": 57}, "lowest_empty_orbital": {"eV": 6.55, "percent_on_the_guest": 1}}}}}, "structure": {"host": {"relaxed_in": "r²SCAN", "relaxed_by": "our DFT code", "cell": {"a": 5.286, "b": 5.072, "c": 5.097}, "sites": [["Zr", "4a", 0.0306, 0.2335, 0], ["O", "4a", 0.1342, 0.4323, 0.3583], ["O", "4a", 0.2294, 0.9637, 0.7512]], "starting_structure": "a calculated one from the Materials Project"}, "defect_in_r²SCAN": {"supercell_vectors_Å": [[10.572, 0.0, 0.0], [5.286, -10.144, 0.0], [5.286, 0.0, -10.195]], "the_16_nearest_atoms_from_the_guest_by_charge_Å": {"+2": [["O", -0.81, 1.46, -0.63], ["O", 0.9, -1.26, -1.18], ["O", -1.25, -0.92, 1.19], ["O", 0.47, 0.97, 1.67], ["O", 1.71, 0.93, -0.6], ["O", -1.58, -0.94, -1.23], ["O", 1.27, -1.33, 1.25], ["O", -2.13, 1.74, 1.85], ["Zr", 2.32, 0.03, -2.54], ["O", 0.55, 1.03, -3.24], ["Zr", 2.33, 0.0, 2.54], ["Zr", -0.31, -2.36, 2.55], ["Zr", -0.36, -2.37, -2.55], ["O", -0.9, -3.36, -0.74], ["Zr", -2.67, -2.37, -0.01], ["Zr", 2.66, -2.4, 0.04]], "+1": [["O", -0.89, 1.53, -0.71], ["O", 0.45, 0.93, 1.69], ["O", 0.94, -1.29, -1.21], ["O", 1.68, 0.95, -0.67], ["O", -1.34, -0.95, 1.25], ["O", -1.58, -0.96, -1.23], ["O", 1.22, -1.38, 1.26], ["O", -2.14, 1.7, 1.85], ["Zr", 2.3, -0.01, -2.54], ["Zr", 2.3, -0.04, 2.54], ["O", 0.53, 1.0, -3.28], ["Zr", -0.35, -2.38, 2.53], ["Zr", -0.36, -2.39, -2.54], ["Zr", 2.63, -2.41, 0.02], ["Zr", -2.66, -2.37, 0.0], ["O", -0.9, -3.38, -0.73]], "0": [["O", -0.92, 1.65, -0.72], ["O", 0.5, 1.03, 1.68], ["O", 1.0, -1.32, -1.26], ["O", -1.42, -0.93, 1.23], ["O", 1.69, 1.03, -0.77], ["O", 1.19, -1.35, 1.24], ["O", -1.6, -0.96, -1.29], ["O", -2.15, 1.74, 1.83], ["Zr", 2.27, 0.02, 2.51], ["Zr", 2.26, 0.03, -2.57], ["Zr", -0.37, -2.34, 2.5], ["Zr", -0.36, -2.34, -2.57], ["Zr", 2.6, -2.36, -0.03], ["O", 0.51, 1.04, -3.33], ["Zr", -2.67, -2.33, -0.04], ["O", -0.92, -3.36, -0.75]], "-1": [["O", 0.35, 0.93, 1.82], ["O", 1.63, 0.95, -0.92], ["O", -1.04, 1.61, -0.89], ["O", 1.1, -1.46, 1.13], ["O", -1.55, -1.06, 1.06], ["O", 0.89, -1.48, -1.47], ["O", -1.89, -1.22, -1.55], ["Zr", 2.16, -0.07, 2.39], ["O", -2.29, 1.65, 1.68], ["Zr", -0.51, -2.43, 2.34], ["Zr", 2.11, -0.09, -2.73], ["Zr", 2.45, -2.44, -0.2], ["Zr", -0.52, 2.66, 2.4], ["Zr", 2.47, 2.65, -0.19], ["O", 0.37, 0.93, -3.49], ["Zr", -0.51, -2.42, -2.7]], "-2": [["O", 0.06, 0.89, 1.87], ["O", 1.41, 1.05, -1.17], ["O", 0.86, -1.63, 1.08], ["O", -1.18, 1.61, -0.92], ["O", 0.7, -1.44, -1.55], ["O", -1.73, -1.07, 0.97], ["Zr", 1.89, -0.07, 2.23], ["O", -2.1, -1.24, -1.67], ["Zr", 2.25, -2.42, -0.29], ["Zr", -0.72, -2.45, 2.26], ["O", -2.5, 1.66, 1.61], ["Zr", 1.91, -0.08, -2.86], ["Zr", 2.27, 2.63, -0.27], ["O", 2.82, 1.64, 1.55], ["Zr", -0.73, 2.67, 2.33], ["Zr", -0.71, -2.41, -2.79]], "-3": [["O", 1.17, 0.9, -1.45], ["O", -0.11, 0.53, 2.05], ["O", 0.76, -1.74, 1.0], ["O", -1.35, 1.41, -0.98], ["O", 0.59, -1.62, -1.6], ["O", -1.84, -1.25, 0.92], ["Zr", 1.79, -0.29, 2.23], ["Zr", 2.0, 2.22, -0.16], ["O", -2.22, -1.45, -1.72], ["O", -2.61, 1.46, 1.57], ["Zr", 2.12, -2.62, -0.35], ["Zr", -0.8, 2.41, 2.26], ["Zr", 1.79, -0.34, -2.96], ["O", 2.67, 1.49, 1.71], ["Zr", -0.81, -2.62, 2.19], ["Zr", -0.74, 2.29, -2.75]], "-4": [["O", 1.02, 1.03, -1.52], ["O", 0.62, -1.75, 1.03], ["O", -0.25, 0.62, 2.07], ["O", -1.45, 1.5, -0.95], ["O", 0.44, -1.56, -1.66], ["O", -1.98, -1.21, 0.93], ["Zr", 1.65, -0.2, 2.21], ["Zr", 1.9, 2.26, -0.15], ["Zr", 1.98, -2.44, -0.35], ["O", -2.34, -1.37, -1.73], ["Zr", 1.66, -0.25, -2.98], ["O", 2.57, 1.57, 1.74], ["Zr", -0.93, 2.49, 2.26], ["Zr", -0.95, -2.56, 2.2], ["O", -2.74, 1.54, 1.57], ["Zr", -0.83, 2.33, -2.71]]}}}, "notes": {"on all the methods": ["Charges from +2 to −4 were calculated, in a supercell of 96 atoms whose images lie 10.6 Å apart. There, at one mean-value k-point, away from Γ, VASP relaxed 118 defect structures with PBEsol, and then, with r²SCAN, the best at each charge that the defect held. A relaxation stops, often at its first step in the second functional, once it is predicted to gain under 4 meV more in the first or 8 meV in the second (16 after its first step), and that gain is counted. One that runs out of steps may have up to 50 meV left. The size correction (after Kumagai and Oba) uses a static permittivity of 22 to 28 by axis. Of the structures in PBEsol, 44 began from random distortions, at charges of +2, +1, 0, −1, −2, −3 and −4. Where PBEsol left other forms near the best there, the lowest few were relaxed in r²SCAN too. Last, ten in PBEsol began from the best structure of a nearby charge. That stage found no clearly lower state that is counted.", "Only the nearest neighbours are listed, so longer bonds may be left out.", "Every value leaves out spin–orbit coupling, which in r²SCAN hardly changes the host's gap.", "The host was relaxed with its symmetry kept. On a coarser k-mesh that both codes took, VASP's gap with the supercell's PAW files differs from our DFT code's in HSE06 by +0.004 eV (+0.1%), and in DD-RSH-CAM by +0.013 eV (+0.2%).", "DD-RSH-CAM's share of exact exchange comes from the electronic permittivity in r²SCAN, and wasn't made self-consistent. Fitted to the screening in the random-phase approximation on r²SCAN's bands, its inverse range is 1.49 Å⁻¹.", "The search can still miss a lower structure. In 91 settled defects of a random sample, twelve further random starting structures at each charge that they held lowered the least energy at some Fermi level by over 0.1 eV in 11, in r²SCAN's first supercell. The median of those falls was 0.4 eV (17% of the gap), and the largest 1.9 eV. Counting unstable charges too, 27 of 424 states fell by over 0.1 eV. This record's values include no such further random structures.", "To scale any error here, 0.1 eV is 1.8% of this crystal's gap in HSE06. The tests and other runs of ours that the methods' notes cite mostly used earlier builds of the programs."], "on r²SCAN": ["Aligned by the mean electrostatic potential, HSE06's valence-band top lies 0.73 eV below r²SCAN's, and its conduction-band bottom 0.38 eV above r²SCAN's, whose gap is 4.39 eV with the supercell's settings. Unless it is said below, a deep level stays put while those edges move, so its depth changes by that edge's shift.", "With r²SCAN, VASP also relaxed the states that are stable or nearly so in a larger supercell, of 192 atoms whose images lie 14.4 Å apart, and corrected them likewise. That changed their energies by +0.02 eV at +2, −0.01 eV at +1, 0.00 eV at 0, 0.00 eV at −1, +0.01 eV at −2, +0.08 eV at −3 and +0.10 eV at −4. The results include those changes, while the structures and the relaxation that follows a capture are the first cell's. Any other charge takes the change of the nearest one that was repeated. Counting from the valence-band top, the first cell alone gave (+2/+1) at 2.52 eV; (+1/0) at 2.73 eV; (0/−1) at 3.95 eV; (−1/−2) at 4.93 eV; (−2/−3) at 4.96 eV; (−3/−4) at 5.19 eV.", "At a charge of +2, it has 7 O at 1.79 to 2.22 Å, where Zr had 7 O at 2.04 to 2.27 Å. At a charge of +1, with one unpaired electron and 88% of the atoms' spin on one Mo, it has 7 O at 1.91 to 2.23 Å, where Zr had 7 O at 2.04 to 2.27 Å. At a charge of 0, with two unpaired electrons and 91% of the atoms' spin on one Mo, it has 7 O at 2.02 to 2.27 Å, where Zr had 7 O at 2.04 to 2.27 Å. At a charge of −1, with three unpaired electrons and 90% of the atoms' spin on one Mo, it has 6 O at 2.07 to 2.27 Å, where Zr had 7 O at 2.04 to 2.27 Å (of which 1 O is now 2.73 Å away), and lies 0.3 Å off the site. At a charge of −2, with two unpaired electrons and 86% of the atoms' spin on one Mo, it has 6 O at 2.08 to 2.25 Å, where Zr had 7 O at 2.04 to 2.27 Å (of which 1 O is now 2.96 Å away), and lies 0.5 Å off the site.", "At a charge of +1 the defect can capture an electron from the conduction-band bottom, which frees 2.76 eV. The atoms then move, by 1.5 amu^½ Å in mass-weighted distance, and give 0.87 eV to phonons, so the emission peaks at 1.89 eV. Of that relaxation, 0.29 eV is the correction for the cell's size, mostly for the ions' polarisation beyond it. The motion and its forces are only those within the cell. By the forces that set off that motion, the phonons' mean energy is 76 meV, and so the Huang–Rhys factor is 12. That makes the band 0.61 eV wide at half its height in the cold, and 0.64 eV at 300 K. The two states' parabolas cross 1.0 eV up, which is the classical barrier to capture without light. Any error in HSE06's gap passes into these energies. Stiff modes rule the phonons' mean energy, so the Huang–Rhys factor is a lower bound. This isn't the light of a transition within Mo's own d or f shells, which wasn't calculated. The electron is taken from its band's edge, though by this method it first traps itself in this crystal, by perhaps 0.28 eV, which would lower the zero-phonon line by as much. In our tests of an earlier version of this method in GaN, emission peaks were 0.15 to 0.9 eV too low, or 4 to 26% of its gap.", "Where Mo has a partly filled d or f shell, its levels are less sure, since r²SCAN misplaces such a shell. That near the conduction-band bottom, and at so high a charge, (−3/−4) may not lie in the gap at all, given the error of the correction for the cell's size.", "O₂ is taken as no richer than at 1000 K and 1 bar, and all else is at 0 K. With the Fermi level less than 2.20 eV above the valence-band top, or less than 0.73 eV below the conduction-band bottom, its energy is below zero, so it would form until it had pushed the Fermi level back.", "The level (−3/−4) lies inside r²SCAN's own conduction band, and would leave the gap if it moved with that edge to HSE06's. By this method, the last electron at a charge of −4 is bound hardly more deeply, if at all, than one that traps itself in the perfect crystal, which gains perhaps 0.28 eV with its self-interaction avoided. So it may belong or pass to the host, and that charge may not be stable. The charges −2 and −3 are stable by 0.09 eV at most, which is within this method's error, so they may not all be stable. Its structure at a charge of −3 and −4 isn't described here, and may differ by bonds that are broken or made. HSE06 often makes so wide a gap too narrow, by a few tenths of an eV or, in the widest, by over 2 eV, so levels may lie further from one edge or both than is given, and one just inside the true gap may be missed. The edges' error also passes into the formation energies of charged states, and of those with a shallow or localised carrier.", "The chemical potentials rest on energies at 0 K in r²SCAN, by our DFT code, of the elements, the host and any competing phases, each relaxed within its symmetry and searched for lower magnetic states in small cells. Those phases were picked from lists of known and predicted crystals by earlier calculations and learned potentials' estimates, so one may have been missed. Unmeasured cells that seem to be only the host with a little of the guest weren't counted.", "The formation energy depends only on the difference between the two chemical potentials, and other pairs may give the same."], "on HSE06": ["Our DFT code then relaxed the perfect cell and eight of the defect's structures in HSE06, on the same lattice. The perfect cell's atoms moved by up to 0.02 Å, which gained 0.05 eV, and the defect's structures were given the same moves beforehand. The valence-band top and the gap of 5.53 eV are HSE06's by our DFT code for the crystal's own cell, whose atoms were relaxed likewise, but on a k-mesh and with its symmetry kept. That widened the gap by 0.03 eV.", "At each structure's end our DFT code searched for a lower electronic state, with the net spin free. The atoms were held in that search, so it can miss a state that is lower only once they have moved. For the states that count it found none more than 0.03 eV lower.", "At a charge of +2 the defect was also relaxed from the structure and spin that it has in DD-RSH-CAM, which gave the state that counts, whose gain on relaxing is from there.", "With r²SCAN, VASP also relaxed the states that are stable or nearly so in a larger supercell, of 192 atoms whose images lie 14.4 Å apart, and corrected them likewise. That changed their energies by +0.02 eV at +2, −0.01 eV at +1, 0.00 eV at 0, 0.00 eV at −1, +0.01 eV at −2, +0.08 eV at −3 and +0.10 eV at −4. HSE06 wasn't run in that cell, and its energies at those charges are given the same changes. Any other charge takes the change of the nearest one that was repeated.", "As the Fermi level rises through the gap, the defect's charge goes from +2 to +1, then 0, then −1, then −2, then −3, then −4. (+2/+1) lies 2.35 eV above the valence-band top and 3.18 eV below the conduction-band bottom. (+1/0) lies 2.59 eV above the valence-band top and 2.94 eV below the conduction-band bottom. (0/−1) lies 3.82 eV above the valence-band top and 1.71 eV below the conduction-band bottom. (−1/−2) lies 5.08 eV above the valence-band top and 0.45 eV below the conduction-band bottom. (−2/−3) lies 5.21 eV above the valence-band top and 0.32 eV below the conduction-band bottom. (−3/−4) lies 5.29 eV above the valence-band top and 0.24 eV below the conduction-band bottom.", "Counting from the valence-band top, the study from r²SCAN's energies, in HSE06's gap of 5.50 eV on r²SCAN's structure, has (+2/+1) at 2.48 eV; (+1/0) at 2.73 eV; (0/−1) at 3.95 eV; (−1/−2) at 4.94 eV; (−2/−3) at 5.02 eV; (−3/−4) at 5.21 eV.", "At a charge of +2, it has 6 O at 1.76 to 2.22 Å, where Zr had 7 O at 2.04 to 2.29 Å (of which 1 O is now 2.69 Å away). At a charge of +1, with one unpaired electron and 80% of the atoms' spin on one Mo, it has 7 O at 1.90 to 2.24 Å, where Zr had 7 O at 2.04 to 2.29 Å. At a charge of 0, with two unpaired electrons and 81% of the atoms' spin on one Mo, it has 7 O at 2.03 to 2.30 Å, where Zr had 7 O at 2.04 to 2.29 Å. At a charge of −1, with three unpaired electrons and 80% of the atoms' spin on one Mo, it has 6 O at 2.06 to 2.26 Å, where Zr had 7 O at 2.04 to 2.29 Å (of which 1 O is now 2.78 Å away), and lies 0.3 Å off the site. At a charge of −2, with two unpaired electrons and 79% of the atoms' spin on one Mo, it has 6 O at 2.08 to 2.25 Å, where Zr had 7 O at 2.04 to 2.29 Å (of which 1 O is now 3.00 Å away), and lies 0.5 Å off the site.", "The defect's own relaxation in HSE06 gained 0.03 eV at +2, 0.01 eV at +1, 0.01 eV at 0, 0.01 eV at −1, 0.01 eV at −2, 0.03 eV at −3 and 0.04 eV at −4.", "At a charge of +1 the defect can capture an electron from the conduction-band bottom, which frees 2.94 eV. The atoms then move, by 1.6 amu^½ Å in mass-weighted distance, and give 1.01 eV to phonons, so the emission peaks at 1.92 eV. Of that relaxation, 0.30 eV is the correction for the cell's size, mostly for the ions' polarisation beyond it. The motion and its forces are only those within the cell. By the forces that set off that motion, the phonons' mean energy is 78 meV, and so the Huang–Rhys factor is 13. That makes the band 0.66 eV wide at half its height in the cold, and 0.70 eV at 300 K. The two states' parabolas cross 0.91 eV up, which is the classical barrier to capture without light. Any error in HSE06's gap passes into these energies. Stiff modes rule the phonons' mean energy, so the Huang–Rhys factor is a lower bound. This isn't the light of a transition within Mo's own d or f shells, which wasn't calculated. This hybrid's light, as it's calculated here, wasn't checked against measurement.", "Where Mo has a partly filled d or f shell, its levels are less sure, since its starting structures and spins come from semilocal functionals, and a hybrid too can misplace such a shell. That near the conduction-band bottom, and at so high a charge, (−3/−4) may not lie in the gap at all, given the error of the correction for the cell's size.", "The charges +1, −2 and −3 are stable by 0.12 eV at most, which is within this method's error, so they may not all be stable. In the study in r²SCAN, the last electron at a charge of −4 is bound hardly more deeply, if at all, than one that traps itself in the perfect crystal, which gains perhaps 0.28 eV with its self-interaction avoided. So it may belong or pass to the host, and that charge may not be stable. HSE06 often makes so wide a gap too narrow, by a few tenths of an eV or, in the widest, by over 2 eV, so levels may lie further from one edge or both than is given, and one just inside the true gap may be missed."], "on DD-RSH-CAM": ["Our DFT code then relaxed the perfect cell and eight of the defect's structures in DD-RSH-CAM, on the same lattice. The perfect cell's atoms moved by up to 0.06 Å, which gained 0.20 eV, and the defect's structures were given the same moves beforehand. The valence-band top and the gap of 6.48 eV are DD-RSH-CAM's by our DFT code for the crystal's own cell, whose atoms were relaxed likewise, but on a k-mesh and with its symmetry kept. That widened the gap by 0.08 eV. DD-RSH-CAM's share of exact exchange falls from 100% at short range to 20% at long range, which is the inverse of the crystal's electronic permittivity, and is half way between at 0.3 Å. Where a band edge is made of d levels whose shell isn't full, DD-RSH-CAM's gap can be far too wide: by 1 to 3 eV in the monoxides from MnO to NiO (Liu et al., 2020, J. Phys.: Condens. Matter 32, 015502). In our tests it is 0.7 eV too wide in TiO₂, whose shell is empty, and in LiCoO₂, whose cobalt has no moment, it is 6.5 eV where HSE06 gives 4.2.", "At each structure's end our DFT code searched for a lower electronic state, with the net spin free. The atoms were held in that search, so it can miss a state that is lower only once they have moved. For the states that count it found none more than 0.03 eV lower.", "At a charge of +2 the defect was also relaxed from the structure and spin that it has in HSE06, which gave no clearly lower state that it holds tightly.", "With r²SCAN, VASP also relaxed the states that are stable or nearly so in a larger supercell, of 192 atoms whose images lie 14.4 Å apart, and corrected them likewise. That changed their energies by +0.02 eV at +2, −0.01 eV at +1, 0.00 eV at 0, 0.00 eV at −1, +0.01 eV at −2, +0.08 eV at −3 and +0.10 eV at −4. DD-RSH-CAM wasn't run in that cell, and its energies at those charges are given the same changes. Any other charge takes the change of the nearest one that was repeated.", "As the Fermi level rises through the gap, the defect's charge goes from +2 to +1, then 0, then −1, then −2, then −4. (+2/+1) lies 2.90 eV above the valence-band top and 3.58 eV below the conduction-band bottom. (+1/0) lies 2.98 eV above the valence-band top and 3.50 eV below the conduction-band bottom. (0/−1) lies 4.22 eV above the valence-band top and 2.26 eV below the conduction-band bottom. (−1/−2) lies 5.85 eV above the valence-band top and 0.62 eV below the conduction-band bottom. (−2/−4) lies 5.96 eV above the valence-band top and 0.52 eV below the conduction-band bottom. It takes more than one electron at once, but there the charge −3 lies 0.06 eV higher, so near that a negative U isn't shown.", "Counting from the valence-band top, the study from r²SCAN's energies, in HSE06's gap of 5.5 eV, has (+2/+1) at 2.48 eV; (+1/0) at 2.73 eV; (0/−1) at 3.95 eV; (−1/−2) at 4.94 eV; (−2/−3) at 5.02 eV; (−3/−4) at 5.21 eV. That puts (+2/+1) 3.01 eV, (+1/0) 2.76 eV, (0/−1) 1.55 eV, (−1/−2) 0.55 eV, (−2/−3) 0.48 eV and (−3/−4) 0.29 eV below HSE06's conduction-band bottom.", "At a charge of +2, it has 6 O at 1.74 to 2.22 Å, where Zr had 7 O at 2.03 to 2.33 Å (of which 1 O is now 2.73 Å away). At a charge of +1, with one unpaired electron and 81% of the atoms' spin on one Mo, it has 7 O at 1.88 to 2.33 Å, where Zr had 7 O at 2.03 to 2.33 Å. At a charge of 0, with two unpaired electrons and 83% of the atoms' spin on one Mo, it has 7 O at 2.02 to 2.34 Å, where Zr had 7 O at 2.03 to 2.33 Å. At a charge of −1, with three unpaired electrons and 82% of the atoms' spin on one Mo, it has 6 O at 2.06 to 2.24 Å, where Zr had 7 O at 2.03 to 2.33 Å (of which 1 O is now 2.83 Å away), and lies 0.3 Å off the site. At a charge of −2, with two unpaired electrons and 79% of the atoms' spin on one Mo, it has 6 O at 2.08 to 2.25 Å, where Zr had 7 O at 2.03 to 2.33 Å (of which 1 O is now 3.02 Å away), and lies 0.4 Å off the site.", "The defect's own relaxation in DD-RSH-CAM gained 0.21 eV at +2, 0.05 eV at +1, 0.01 eV at 0, 0.02 eV at −1, 0.05 eV at −2, 0.09 eV at −3 and 0.13 eV at −4.", "At a charge of +1 the defect can capture an electron from the conduction-band bottom, which frees 3.50 eV. The atoms then move, by 1.8 amu^½ Å in mass-weighted distance, and give 1.06 eV to phonons, so the emission peaks at 2.44 eV. Of that relaxation, 0.31 eV is the correction for the cell's size, mostly for the ions' polarisation beyond it. The motion and its forces are only those within the cell. By the forces that set off that motion, the phonons' mean energy is 79 meV, and so the Huang–Rhys factor is 13. That makes the band 0.68 eV wide at half its height in the cold, and 0.71 eV at 300 K. The two states' parabolas cross 1.4 eV up, which is the classical barrier to capture without light. Any error in DD-RSH-CAM's gap passes into these energies. Stiff modes rule the phonons' mean energy, so the Huang–Rhys factor is a lower bound. This isn't the light of a transition within Mo's own d or f shells, which wasn't calculated. This hybrid's light, as it's calculated here, wasn't checked against measurement.", "Where Mo has a partly filled d or f shell, its levels are less sure, since its starting structures and spins come from semilocal functionals, and a hybrid too can misplace such a shell.", "The charge +1 is stable by only 0.04 eV, which is within this method's error, so it may not be stable at all. In the study in r²SCAN, the last electron at a charge of −4 is bound hardly more deeply, if at all, than one that traps itself in the perfect crystal, which gains perhaps 0.28 eV with its self-interaction avoided. So it may belong or pass to the host, and that charge may not be stable."]}, "run_times": ["HSE06 single point, with a search for lower states, in our DFT code, 2 runs (96 atoms): 512 to 844 s each on 8 vCPUs (AMD EPYC).", "HSE06 relaxation, with a search for lower states, in our DFT code, 9 runs (96 atoms): 405 to 2,197 s each on 8 vCPUs (AMD EPYC, Intel Xeon).", "HSE06 band edges of the host in our DFT code (12 atoms): 16 s on 16 vCPUs (AMD EPYC).", "HSE06 relaxation of the host's own cell in our DFT code (12 atoms): 37 s on 8 vCPUs (AMD EPYC).", "HSE06 band edges of the host in our DFT code (12 atoms): 73 s on 8 vCPUs (Intel Xeon).", "DD-RSH-CAM single point, with a search for lower states, in our DFT code, 2 runs (96 atoms): 825 to 2,817 s each on 8 vCPUs (AMD EPYC, Intel Xeon).", "DD-RSH-CAM relaxation, with a search for lower states, in our DFT code, 9 runs (96 atoms): 855 to 4,511 s each on 8 vCPUs (AMD EPYC, Intel Xeon).", "DD-RSH-CAM band edges of the host in our DFT code (12 atoms): 26 s on 16 vCPUs (AMD EPYC).", "DD-RSH-CAM relaxation of the host's own cell in our DFT code (12 atoms): 79 s on 8 vCPUs (AMD EPYC).", "DD-RSH-CAM band edges of the host in our DFT code (12 atoms): 36 s on 8 vCPUs (AMD EPYC).", "HSE06 single point of a reference in our DFT code, 2 runs (1 to 2 atoms): 21 to 41 s each on 8 vCPUs (AMD EPYC).", "r²SCAN single point, with a search for lower states, in our DFT code, 8 runs (96 atoms): 62 to 373 s each on 8 vCPUs (AMD EPYC, Intel Xeon).", "r²SCAN single point of a reference in our DFT code, 2 runs (1 to 2 atoms): 4 to 8 s each on 8 vCPUs (AMD EPYC).", "G₀W₀ of the host in our DFT code (12 atoms): 18 s on 16 vCPUs (AMD EPYC).", "G₀W₀ of a doped supercell in our DFT code, 2 runs (96 atoms): 171 s each on 16 vCPUs (Intel Xeon)."]}